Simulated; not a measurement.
{"formula": "Y4C2Se", "space_group": "R-3m", "property": "orbital make-up of the electronic states", "method": {"name": "r²SCAN+rVV10, with Löwdin's projections of the states", "program": "our DFT code", "known_error": "In our tests on 61 crystals, our DFT code and VASP agreed within 0.05 eV on a centre and 1 point on a share nine times in ten, but another choice of orbitals often changes a share by 10 to 60% of itself, and typically moves a centre by 0.1 eV, or by 0.3 for an early metal's d and 0.7 for a metal's p."}, "notes": ["Our DFT code projects the states on free atoms' orbitals, made orthogonal by Löwdin's method, and our own script averages over energy, so counts and shares are approximate.", "A shell's centre is the mean energy of the middle 80% of its filled states, over all its element's atoms, and its marks are the means around their 10% and 90% points. Its count includes its share of the bonds, so a formally empty shell has one too.", "Energies are from the Fermi level, and states are counted down to −17 eV. A shell may have gaps between its marks, so its centre is a mean and needn't be a level. Weight in a distant band can pull a mark far out, and the centre too.", "Densities of states are of both spins, and are converged to about 5%, except beside narrow peaks and in dips. Those at the Fermi level are averaged over about 0.1 eV, so beside a steep edge they take in its tail.", "The rest of the states lies in shells that aren't named, such as most elements' outer s, or in no orbital, as between the atoms. Most metals' empty p shells aren't projected on, so their neighbours' counts and shares take in part of that weight.", "The d shell of Y is wide enough to take in part of the neighbours' states, so its weight in the filled states and at the Fermi level can be too high.", "These states are calculated without spin–orbit coupling, which would split Se 4p."], "values": {"filled_shells": {"Y 4d": {"electrons_per_atom": 1.8, "centre_eV": null, "lower_mark_eV": null, "upper_mark_eV": -0.6}, "C 2p": {"electrons_per_atom": 3.4, "centre_eV": -1.93, "lower_mark_eV": -2.9, "upper_mark_eV": -1.3}, "Se 4p": {"electrons_per_atom": 4.6, "centre_eV": -4.08, "lower_mark_eV": -5.3, "upper_mark_eV": -2.4}}, "states_at_the_fermi_level_per_eV_per_atom": 0.38, "mean_states_per_eV_per_atom_in_ranges_from_the_fermi_level": {"−1.5 to 0 eV": 0.31, "−0.3 to 0 eV": 0.32, "0 to 0.3 eV": 0.4, "0 to 1.5 eV": 0.48}, "shares_at_the_fermi_level_percent": {"Y 4d": 76, "C 2p": 6, "Se 4p": 1, "the rest": 17}, "states_at_the_fermi_level_per_eV_per_atom_of_its_element": {"Y 4d": 0.5, "C 2p": 0.079, "Se 4p": 0.034}}, "structure": {"cell": {"a": 3.693, "c": 38.429}, "sites": [["Y", "6c", 0, 0, 0.1196], ["Y", "6c", 0, 0, 0.2831], ["C", "6c", 0, 0, 0.4199], ["Se", "3a", 0, 0, 0]], "relaxed_in": "r²SCAN+rVV10", "starting_structure": "a calculated one from the Alexandria database"}, "ground_state": {"method": "r²SCAN+rVV10", "program": "our DFT code", "energy_above_hull_meV_per_atom": 26, "magnetic_order": "none"}, "notes_on_the_results": {"notes": ["Part of Y 4d lies far down, among the s bands, which pull its lower mark down to −8.6 eV, and can pull its centre too, which comes out at −2.76 eV, so neither is given as a value.", "Within 1.5 eV of the Fermi level the density of states, per eV and atom and averaged over about 0.1 eV, is highest (1.68) at the lower end of that range. Within 1.5 eV of the Fermi level it is lowest (0.17) at −1.00 eV."]}, "run_times": {"this_property": ["Our DFT code, r²SCAN+rVV10 single point with density of states (7 atoms, 11×11×11 k-mesh, 21×21×21 k-mesh for the density of states): 31 s on 16 vCPUs (AMD EPYC)."]}}